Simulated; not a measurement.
{"film": "amorphous InGaZnO₄ of low density (4.75 g/cm³)", "defect": "none", "method": "Plane-wave PAW DFT in VASP 6.6.1, with the potentials In_d, Ga_d_GW, Zn, O and H, at 450 eV, in a periodic amorphous cell of about 72 metal atoms, made self-consistent at the one k-point (¼, ¼, ¼). Each run begins with a rough one in PBEsol, which in a charged cell gives a BRMIX warning, as it starts from neutral atoms. Every run is a single point at a structure that r²SCAN relaxed in our DFT code, in a cell that a learned potential had quenched. The O K edge is the absorption of X-rays by one O's 1s electron, in the dipole approximation, as the mean of three polarisations. The cell is made self-consistent, without spin, with a whole 1s electron or half of one taken from that O and from the cell, in the meta-GGA r²SCAN or LAK. With that density held, the empty levels are found at four special k-points. A line's energy is its level, plus the cost in total energy of the whole hole in the same functional, plus one constant for each method, which puts crystalline ZnO's highest peak at 537.6 eV, the median of seven published spectra, which span 1.1 eV. Lines are Gaussians, 1 eV wide at half height, and there are no vibrations or excitations of a second electron. Everything is for 528 to 548 eV. The edge is where the cross-section first reaches 0.25 Mb, the mean energy is weighted by it, and a peak is a maximum that stands out by 3% of the highest. An initial-state shift is the depth of r²SCAN's 1s level with no hole, less the mean in the perfect cell. The O were drawn at random. In, Ga and Zn count as bonded to O within 2.65, 2.35 and 2.5 Å, and to H within 2.45, 2.2 and 2.25, and H to O within 1.3.", "film's_making": "The film is modelled by 8 cubic, periodic and stoichiometric cells of 168 atoms, with no surface and no hydrogen of their own. A learned potential cooled each from a melt, at 10 K/ps from 1,900 to 700 K, in a swollen box that it then released, which left it less dense, with wider voids. r²SCAN relaxed the cells to zero pressure, though a cube keeps a shear stress of about 1 GPa, and aged them: it put a vacancy (neutral, and +2) or a proton at each O, or a hydride beside each metal atom, relaxed, undid that and relaxed again, and kept any form that was over 0.04 eV lower with no O–O or metal–metal bond. A wider search can still find lower ones. A sputtered or ALD film isn't made so, and its structure may differ.", "known_errors": "At three sites in r²SCAN with a whole hole, a 3×3×3 mesh in place of the four k-points changed the cross-section by 1% on average, and moved the edge and peaks by at most 0.1 eV, though a faint peak can come or go. No larger cell was tried, and no second code has repeated a spectrum.", "lab_check": "Six measured peaks of crystalline β-Ga₂O₃, In₂O₃ and Mg(OH)₂ were compared with our nearest ones. On the scale that we had fixed beforehand, from the highest peaks of ZnO and MgO, r²SCAN's with a whole hole were 1.0 eV off on average, or 30% of the peaks' spacing, which misses our bar of 15%. That matched different peaks of MgO, so after seeing the spectra we set the scale here on ZnO alone. On it the miss is 0.5 eV (15%) with a whole hole in either functional, which is no fresh test. Half a hole does as well on the oxides, but gives no separate first peak in the hydroxide. The heights weren't checked, and we found no measured spectrum of a film like these or of a defect.", "series": "O K edges: perfect cells of amorphous InGaZnO₄ of low density (4.75 g/cm³)", "cell": {"name": "cell 5", "atoms": "In24 Ga24 Zn24 O96", "side_Å": 13.77, "film's_density_g/cm³": 4.75}, "atoms": [{"O": "atom 115", "neighbours_(and_how_many_O_each_metal_has)": "Zn at 1.98 Å (4 O), Zn at 1.99 Å (4 O), Zn at 2.02 Å (4 O), In at 2.07 Å (5 O)", "initial-state_shift_in_r²SCAN_eV": 0.4, "cross-section_in_Mb_at_every_0.5_eV_from_528_eV": {"r²SCAN, whole hole": "0.00 0.00 0.00 0.00 0.00 0.00 0.03 0.10 0.22 0.36 0.60 0.99 1.35 1.34 1.07 0.94 0.81 0.66 0.63 0.58 0.52 0.50 0.49 0.48 0.48 0.50 0.53 0.56 0.55 0.48 0.42 0.37 0.36 0.37 0.36 0.37 0.37 0.36 0.35 0.37 0.41"}, "peaks_in_eV_(and_Mb)": {"r²SCAN, whole hole": "534.2 (1.40), 541.7 (0.57)", "r²SCAN, half a hole": "534.7 (1.38), 541.5 (0.69)", "LAK, whole hole": "534.0 (1.25), 541.6 (0.53)"}, "edge_eV": {"r²SCAN, whole hole": 532.14, "r²SCAN, half a hole": 532.13, "LAK, whole hole": 531.98}, "mean_energy_eV": {"r²SCAN, whole hole": 538.52, "r²SCAN, half a hole": 538.8, "LAK, whole hole": 538.45}}, {"O": "atom 76", "neighbours_(and_how_many_O_each_metal_has)": "Ga at 1.81 Å (4 O), Zn at 1.90 Å (4 O), Zn at 1.92 Å (4 O)", "initial-state_shift_in_r²SCAN_eV": 0.1, "cross-section_in_Mb_at_every_0.5_eV_from_528_eV": {"r²SCAN, whole hole": "0.00 0.00 0.00 0.00 0.00 0.00 0.01 0.04 0.10 0.23 0.43 0.70 1.04 1.31 1.41 1.37 1.25 1.03 0.82 0.64 0.50 0.43 0.41 0.37 0.30 0.29 0.32 0.35 0.36 0.37 0.37 0.37 0.37 0.35 0.36 0.39 0.41 0.45 0.48 0.45 0.41"}, "peaks_in_eV_(and_Mb)": {"r²SCAN, whole hole": "535.0 (1.41), 547.0 (0.48)", "r²SCAN, half a hole": "535.9 (1.55), 543.3 (0.45), 546.7 (0.53)", "LAK, whole hole": "534.8 (1.41), 547.0 (0.47)"}, "edge_eV": {"r²SCAN, whole hole": 532.57, "r²SCAN, half a hole": 532.82, "LAK, whole hole": 532.47}, "mean_energy_eV": {"r²SCAN, whole hole": 538.57, "r²SCAN, half a hole": 538.94, "LAK, whole hole": 538.47}}, {"O": "atom 96", "neighbours_(and_how_many_O_each_metal_has)": "Ga at 1.81 Å (4 O), Ga at 1.85 Å (4 O), Zn at 1.96 Å (4 O)", "initial-state_shift_in_r²SCAN_eV": 0.15, "cross-section_in_Mb_at_every_0.5_eV_from_528_eV": {"r²SCAN, whole hole": "0.00 0.00 0.00 0.00 0.00 0.00 0.01 0.04 0.09 0.15 0.30 0.53 0.75 0.93 1.14 1.24 1.11 0.98 0.87 0.85 0.95 0.92 0.76 0.65 0.58 0.53 0.48 0.45 0.42 0.35 0.30 0.28 0.31 0.33 0.33 0.35 0.36 0.37 0.36 0.36 0.36"}, "peaks_in_eV_(and_Mb)": {"r²SCAN, whole hole": "535.4 (1.25), 538.2 (0.96)", "r²SCAN, half a hole": "536.1 (1.12), 538.0 (1.23)", "LAK, whole hole": "535.3 (1.16)"}, "edge_eV": {"r²SCAN, whole hole": 532.86, "r²SCAN, half a hole": 532.94, "LAK, whole hole": 532.77}, "mean_energy_eV": {"r²SCAN, whole hole": 538.76, "r²SCAN, half a hole": 539.29, "LAK, whole hole": 538.69}}, {"O": "atom 90", "neighbours_(and_how_many_O_each_metal_has)": "Ga at 1.87 Å (4 O), In at 2.09 Å (6 O), In at 2.12 Å (5 O)", "initial-state_shift_in_r²SCAN_eV": -0.36, "cross-section_in_Mb_at_every_0.5_eV_from_528_eV": {"r²SCAN, whole hole": "0.00 0.00 0.00 0.00 0.01 0.03 0.10 0.22 0.45 0.67 0.80 0.78 0.63 0.50 0.52 0.68 0.82 0.81 0.77 0.85 0.94 0.90 0.80 0.75 0.68 0.58 0.49 0.42 0.40 0.41 0.41 0.37 0.35 0.34 0.30 0.27 0.29 0.31 0.32 0.32 0.31"}, "peaks_in_eV_(and_Mb)": {"r²SCAN, whole hole": "533.2 (0.81), 536.2 (0.83), 538.1 (0.94)", "r²SCAN, half a hole": "533.2 (0.89), 536.0 (0.80), 538.1 (1.12), 546.6 (0.38)", "LAK, whole hole": "533.0 (0.77), 535.8 (0.75), 538.1 (0.88)"}, "edge_eV": {"r²SCAN, whole hole": 531.57, "r²SCAN, half a hole": 531.53, "LAK, whole hole": 531.5}, "mean_energy_eV": {"r²SCAN, whole hole": 538.48, "r²SCAN, half a hole": 538.83, "LAK, whole hole": 538.45}}, {"O": "atom 109", "neighbours_(and_how_many_O_each_metal_has)": "Ga at 1.84 Å (4 O), In at 2.12 Å (5 O), In at 2.12 Å (5 O)", "initial-state_shift_in_r²SCAN_eV": -0.02, "cross-section_in_Mb_at_every_0.5_eV_from_528_eV": {"r²SCAN, whole hole": "0.00 0.00 0.00 0.00 0.00 0.00 0.02 0.07 0.22 0.50 0.67 0.66 0.63 0.63 0.82 1.31 1.77 1.63 1.06 0.67 0.53 0.46 0.41 0.39 0.37 0.36 0.37 0.38 0.38 0.35 0.33 0.30 0.26 0.24 0.27 0.30 0.30 0.30 0.32 0.35 0.39"}, "peaks_in_eV_(and_Mb)": {"r²SCAN, whole hole": "533.1 (0.68), 536.1 (1.80)", "r²SCAN, half a hole": "536.4 (1.97)", "LAK, whole hole": "535.9 (1.69)"}, "edge_eV": {"r²SCAN, whole hole": 532.07, "r²SCAN, half a hole": 531.93, "LAK, whole hole": 532.03}, "mean_energy_eV": {"r²SCAN, whole hole": 538.2, "r²SCAN, half a hole": 538.58, "LAK, whole hole": 538.19}}, {"O": "atom 117", "neighbours_(and_how_many_O_each_metal_has)": "Ga at 1.87 Å (4 O), Ga at 1.88 Å (4 O), Zn at 1.91 Å (4 O)", "initial-state_shift_in_r²SCAN_eV": 0.73, "cross-section_in_Mb_at_every_0.5_eV_from_528_eV": {"r²SCAN, whole hole": "0.00 0.00 0.00 0.00 0.00 0.00 0.00 0.01 0.05 0.16 0.39 0.65 0.87 1.11 1.36 1.36 1.08 0.86 0.82 0.89 0.92 0.74 0.56 0.47 0.43 0.41 0.39 0.39 0.40 0.41 0.42 0.42 0.42 0.42 0.39 0.36 0.37 0.36 0.33 0.34 0.37"}, "peaks_in_eV_(and_Mb)": {"r²SCAN, whole hole": "535.2 (1.41), 537.8 (0.93), 544.3 (0.43)", "r²SCAN, half a hole": "535.6 (1.41), 537.8 (1.26)", "LAK, whole hole": "535.1 (1.30), 537.7 (0.87)"}, "edge_eV": {"r²SCAN, whole hole": 532.72, "r²SCAN, half a hole": 532.72, "LAK, whole hole": 532.6}, "mean_energy_eV": {"r²SCAN, whole hole": 538.7, "r²SCAN, half a hole": 539.17, "LAK, whole hole": 538.63}}, {"O": "atom 157", "neighbours_(and_how_many_O_each_metal_has)": "Ga at 1.85 Å (5 O), Ga at 1.90 Å (5 O), Ga at 1.91 Å (5 O)", "initial-state_shift_in_r²SCAN_eV": -0.3, "cross-section_in_Mb_at_every_0.5_eV_from_528_eV": {"r²SCAN, whole hole": "0.00 0.00 0.00 0.00 0.00 0.00 0.02 0.05 0.09 0.15 0.27 0.49 0.80 1.12 1.25 1.03 0.89 0.91 0.94 0.90 0.77 0.67 0.64 0.66 0.65 0.63 0.60 0.56 0.48 0.43 0.41 0.39 0.38 0.38 0.39 0.41 0.46 0.48 0.46 0.40 0.35"}, "peaks_in_eV_(and_Mb)": {"r²SCAN, whole hole": "534.9 (1.25), 537.0 (0.94), 546.5 (0.48)", "r²SCAN, half a hole": "536.5 (1.10), 540.7 (0.80), 546.4 (0.58)", "LAK, whole hole": "534.9 (1.23), 536.9 (0.91), 546.4 (0.47)"}, "edge_eV": {"r²SCAN, whole hole": 532.94, "r²SCAN, half a hole": 533.07, "LAK, whole hole": 532.95}, "mean_energy_eV": {"r²SCAN, whole hole": 539.1, "r²SCAN, half a hole": 539.54, "LAK, whole hole": 539.12}}, {"O": "atom 80", "neighbours_(and_how_many_O_each_metal_has)": "Zn at 2.04 Å (4 O), In at 2.11 Å (5 O), In at 2.15 Å (6 O), In at 2.20 Å (5 O)", "initial-state_shift_in_r²SCAN_eV": 0.0, "cross-section_in_Mb_at_every_0.5_eV_from_528_eV": {"r²SCAN, whole hole": "0.00 0.00 0.00 0.00 0.00 0.02 0.06 0.18 0.37 0.63 0.84 0.90 0.89 0.87 0.81 0.72 0.68 0.74 0.77 0.64 0.54 0.56 0.61 0.70 0.73 0.62 0.52 0.48 0.44 0.41 0.40 0.39 0.38 0.38 0.38 0.34 0.32 0.32 0.34 0.34 0.32"}, "peaks_in_eV_(and_Mb)": {"r²SCAN, whole hole": "533.6 (0.90), 536.8 (0.78), 539.8 (0.74)", "r²SCAN, half a hole": "534.2 (0.97), 536.6 (0.95), 539.7 (0.88)", "LAK, whole hole": "534.3 (0.90), 536.7 (0.74), 539.7 (0.69), 547.0 (0.35)"}, "edge_eV": {"r²SCAN, whole hole": 531.71, "r²SCAN, half a hole": 531.54, "LAK, whole hole": 531.65}, "mean_energy_eV": {"r²SCAN, whole hole": 538.5, "r²SCAN, half a hole": 538.69, "LAK, whole hole": 538.48}}], "mean_spectrum_of_those_atoms": {"cross-section_in_Mb_at_every_0.5_eV_from_528_eV": {"r²SCAN, whole hole": "0.00 0.00 0.00 0.00 0.00 0.01 0.03 0.09 0.20 0.36 0.54 0.71 0.87 0.98 1.05 1.08 1.05 0.95 0.83 0.75 0.71 0.65 0.58 0.56 0.53 0.49 0.46 0.45 0.43 0.40 0.38 0.36 0.35 0.35 0.35 0.35 0.36 0.37 0.37 0.37 0.37", "r²SCAN, half a hole": "0.00 0.00 0.00 0.00 0.01 0.02 0.06 0.12 0.21 0.33 0.46 0.57 0.69 0.81 0.95 1.09 1.17 1.17 1.09 1.01 0.96 0.86 0.79 0.74 0.69 0.65 0.62 0.59 0.55 0.51 0.48 0.45 0.44 0.42 0.41 0.41 0.42 0.43 0.42 0.41 0.41", "LAK, whole hole": "0.00 0.00 0.00 0.00 0.00 0.01 0.04 0.11 0.21 0.37 0.56 0.73 0.87 0.97 1.06 1.07 0.99 0.89 0.79 0.72 0.66 0.60 0.55 0.53 0.50 0.47 0.45 0.44 0.42 0.39 0.37 0.36 0.35 0.34 0.34 0.34 0.36 0.36 0.36 0.36 0.36"}, "peaks_in_eV_(and_Mb)": {"r²SCAN, whole hole": "535.5 (1.08)", "r²SCAN, half a hole": "536.2 (1.18)", "LAK, whole hole": "535.3 (1.08)"}, "edge_eV": {"r²SCAN, whole hole": 532.18, "r²SCAN, half a hole": 532.18, "LAK, whole hole": 532.13}, "mean_energy_eV": {"r²SCAN, whole hole": 538.61, "r²SCAN, half a hole": 538.98, "LAK, whole hole": 538.56}}, "run_times": ["r²SCAN ground state, with core levels and field gradients, in VASP (168 atoms): 758 s on 16 vCPUs (Intel Xeon).", "r²SCAN single point with a core hole, and its absorption at that density, in VASP, 8 runs (168 atoms): 2,597 to 7,812 s each on 16 vCPUs (AMD EPYC, Intel Xeon).", "r²SCAN single point with half a core hole, and its absorption at that density, in VASP, 8 runs (168 atoms): 2,293 to 3,982 s each on 16 vCPUs (AMD EPYC, Intel Xeon).", "LAK single point with a core hole, and its absorption at that density, in VASP, 8 runs (168 atoms): 1,776 to 4,221 s each on 16 vCPUs (AMD EPYC, Intel Xeon).", "LAK ground state, with core levels and field gradients, in VASP (168 atoms): 1,189 s on 16 vCPUs (Intel Xeon)."]}